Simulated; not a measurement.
{"material": "amorphous ZrO₂ on monolayer MoTe₂", "family": "amorphous insulators on monolayer channels", "design": {"channel": "MoTe2", "host": "Zr", "guest": "Zr", "share": 0.4, "nitrogen": 0}, "what": "one periodic stack of amorphous ZrO₂ and monolayer MoTe₂, with two interfaces", "formula": "Mo12Zr45H8O94Te24", "method": "A stack is periodic, with one perfect trigonal prismatic sheet of 12 formula units between the two faces of a film of the insulator. The film was melted and quenched alone by the learned potential PET-MAD, with every mass set to 25 u, and four hydrogens on each face, which extra anions balance (two H₂O in an oxide). Restraints kept it within 21 Å, the anions apart, and each hydrogen on an anion near its face. That potential, with D3's dispersion, laid the sheet on the film and set the stack's height. Then r²SCAN+rVV10 relaxed its atoms for up to about eight steps at Γ, and r²SCAN at one other k-point lined up the sheet and the film's middle by the potentials at their atoms. The insulator's edges are medians over 6 cells of the glass alone, which PET-MAD quenched and r²SCAN relaxed. They are from PBE0 with 1/ε∞ of exact exchange, in one snapshot of PET-MAD's zero-point and 300 K vibrations. The sheet is cut from the 2H crystal, as r²SCAN+rVV10 relaxes that. Its edges are the free sheet's in HSE06, each moved as spin–orbit coupling moves r²SCAN's. The code is our DFT code, but for the crystal, the spin–orbit shifts and the glass's ε∞, which are VASP's.", "check_against_measurements": {"summary": "This method failed its check, against 20 barriers for holes by photoemission on MoS₂ and WS₂ of one or more layers. A change of insulator was 1.31 eV off (root mean square), where 0.5 was allowed and predicting no change gives 1.28. The values were 1.0 eV off, and the worst, one each of TiO₂ and ZnO, 2.5 eV. Three changes of channel on silica were 0.95 eV off, against 0.57. Six conduction edges by internal photoemission were from 0.4 eV too low to 1.4 eV too high. These figures are from before hydrogen was tethered to the anions in the melt. The channel's gap, which the barrier for electrons subtracts, is unchecked, as are the density, the permittivity and the bonds.", "properties": {}}, "caveats": ["The barriers rest on the dipoles of the film's faces, which the potential and the assumed amount of hydrogen set, and the standard errors leave that out. The potential feels no long-range field, and nothing keeps a film unpolarised. So a stack's barriers are for the film's middle, between faces whose own can differ by 2 eV. An insulator that is grown on a sheet may meet it quite differently, and its screening of the sheet's gap isn't included.", "A stack has a gap if r²SCAN gives it over 0.3 eV at its one k-point. The others are averaged in, and the mean is unsound if they are the majority.", "By our own rule, a cell is partly crystallised if its cations' strongest Bragg peak is over half a perfect crystal's. Glassy ones have 0.15 to 0.4 of it, and some lie between.", "The hybrid's gaps of these glasses can miss those of real films by about 2 eV either way. Silica's is 9.9 eV against a measured 8.9 (Afanas'ev and Stesmans, 2000).", "The quick quench leaves defects in some films, such as molecules of water, or silicon with under four anions."], "this_stack": {"electron_barrier_ev": 1.535, "hole_barrier_ev": 2.54, "r2scan_gap_at_one_k_point_ev": 1.506}, "mean_of_all_stacks": {"electron_barrier_ev": 1.382, "hole_barrier_ev": 2.693, "percent_with_a_gap": 100.0}, "partly_crystallised": false, "strongest_bragg_peak_of_the_cations": 0.264, "closest_pair_across_without_hydrogen": {"atoms": "Te–O", "angstrom": 3.18}, "hydrogens_on_no_anion": 0, "oxygens_with_two_or_more_hydrogens": 1, "quench_ps": 13.8, "structure_from_learned_potential": {"lattice_angstrom": [[12.271, 0.0, 0.0], [-6.135, 10.627, 0.0], [0.0, 0.0, 25.288]], "sites_fractional": [["Mo", 0.1674, 0.6704, 0.0639], ["Te", 0.8342, 0.3377, 0.992], ["Te", 0.8323, 0.3344, 0.1328], ["Mo", 0.3335, 0.0036, 0.0635], ["Te", 0.0011, 0.6716, 0.9932], ["Te", 0.0006, 0.6701, 0.1352], ["Mo", 0.1689, 0.1713, 0.0625], ["Te", 0.8335, 0.8343, 0.9939], ["Te", 0.834, 0.8382, 0.1354], ["Mo", 0.3341, 0.5059, 0.0628], ["Te", 0.0014, 0.1708, 0.9923], ["Te", 0.0016, 0.1707, 0.1323], ["Mo", 0.5016, 0.8376, 0.0633], ["Te", 0.1678, 0.5053, 0.9918], ["Te", 0.1672, 0.5033, 0.1348], ["Mo", 0.5013, 0.3376, 0.0629], ["Te", 0.1664, 0.0026, 0.9923], ["Te", 0.1693, 0.0062, 0.1347], ["Mo", 0.6667, 0.6701, 0.0647], ["Te", 0.3349, 0.3384, 0.9919], ["Te", 0.3351, 0.3402, 0.1329], ["Mo", 0.8335, 0.0032, 0.0632], ["Te", 0.5024, 0.6711, 0.9925], ["Te", 0.4996, 0.671, 0.1349], ["Mo", 0.6667, 0.169, 0.0622], ["Te", 0.3337, 0.8369, 0.9928], ["Te", 0.3349, 0.8371, 0.1347], ["Mo", 0.8339, 0.5044, 0.0636], ["Te", 0.4993, 0.1695, 0.992], ["Te", 0.5016, 0.1701, 0.1335], ["Mo", 0.0014, 0.838, 0.0646], ["Te", 0.6677, 0.5049, 0.9927], ["Te", 0.6669, 0.5028, 0.1351], ["Mo", 0.002, 0.3385, 0.0625], ["Te", 0.6678, 0.0026, 0.9914], ["Te", 0.6673, 0.0039, 0.1341], ["O", 0.8611, 0.0883, 0.6377], ["Zr", 0.1894, 0.7673, 0.5371], ["O", 0.7662, 0.6961, 0.74], ["O", 0.1187, 0.3434, 0.5314], ["Zr", 0.7091, 0.3609, 0.408], ["O", 0.9108, 0.1265, 0.4401], ["Zr", 0.1406, 0.5004, 0.4914], ["O", 0.2593, 0.4431, 0.7588], ["O", 0.9184, 0.1097, 0.5437], ["O", 0.6144, 0.0646, 0.5379], ["O", 0.274, 0.6741, 0.5046], ["O", 0.1616, 0.2898, 0.245], ["O", 0.0293, 0.7803, 0.568], ["Zr", 0.9996, 0.3194, 0.3938], ["Zr", 0.986, 0.5538, 0.3238], ["Zr", 0.7321, 0.3684, 0.6733], ["O", 0.0456, 0.2474, 0.6912], ["O", 0.372, 0.128, 0.647], ["Zr", 0.3118, 0.0705, 0.7232], ["O", 0.4668, 0.9802, 0.3501], ["O", 0.4706, 0.4504, 0.5723], ["O", 0.0059, 0.7099, 0.3682], ["Zr", 0.8624, 0.1204, 0.7209], ["O", 0.3358, 0.9139, 0.7005], ["O", 0.2013, 0.9342, 0.3375], ["O", 0.8744, 0.9535, 0.7287], ["O", 0.9585, 0.0075, 0.8906], ["O", 0.2581, 0.2041, 0.3283], ["O", 0.085, 0.4245, 0.3238], ["Zr", 0.1083, 0.9434, 0.6089], ["Zr", 0.3646, 0.2983, 0.6307], ["Zr", 0.0708, 0.1722, 0.4949], ["Zr", 0.5355, 0.0059, 0.7223], ["Zr", 0.3471, 0.7913, 0.6492], ["Zr", 0.7106, 0.1082, 0.6115], ["O", 0.3149, 0.0959, 0.4177], ["O", 0.4166, 0.7702, 0.3163], ["O", 0.7213, 0.5364, 0.3976], ["O", 0.6855, 0.9893, 0.7513], ["Zr", 0.5352, 0.6334, 0.5996], ["O", 0.7296, 0.9464, 0.3533], ["Zr", 0.6636, 0.8091, 0.7411], ["O", 0.3948, 0.6541, 0.633], ["O", 0.1742, 0.7114, 0.6143], ["O", 0.0333, 0.5693, 0.5183], ["O", 0.8351, 0.8818, 0.5006], ["O", 0.1287, 0.9613, 0.6892], ["O", 0.443, 0.481, 0.6715], ["Zr", 0.1657, 0.2615, 0.7496], ["O", 0.326, 0.5252, 0.275], ["O", 0.4361, 0.0867, 0.4968], ["O", 0.9672, 0.6897, 0.6744], ["O", 0.2825, 0.2468, 0.4902], ["Zr", 0.2581, 0.0657, 0.4993], ["O", 0.1478, 0.5101, 0.4131], ["O", 0.052, 0.0246, 0.2607], ["O", 0.0035, 0.8648, 0.79], ["Zr", 0.6144, 0.5403, 0.7126], ["O", 0.4816, 0.1152, 0.7541], ["Zr", 0.8551, 0.6577, 0.6049], ["O", 0.5396, 0.505, 0.3174], ["Zr", 0.8256, 0.9235, 0.5781], ["O", 0.1009, 0.0485, 0.5494], ["O", 0.6955, 0.735, 0.4043], ["O", 0.5273, 0.626, 0.76], ["Zr", 0.5322, 0.5493, 0.3945], ["Zr", 0.9448, 0.8216, 0.7168], ["Zr", 0.3717, 0.5907, 0.7143], ["O", 0.2414, 0.954, 0.8], ["Zr", 0.8327, 0.6935, 0.3524], ["O", 0.3694, 0.236, 0.2445], ["O", 0.2592, 0.9638, 0.5672], ["O", 0.9193, 0.3436, 0.4683], ["O", 0.7314, 0.1782, 0.6912], ["Zr", 0.2845, 0.5817, 0.3411], ["O", 0.3877, 0.8668, 0.5675], ["O", 0.8732, 0.4894, 0.6083], ["O", 0.6956, 0.5228, 0.6443], ["O", 0.5274, 0.9955, 0.6417], ["O", 0.1535, 0.1233, 0.797], ["Zr", 0.7777, 0.1432, 0.4875], ["O", 0.9074, 0.7826, 0.4338], ["O", 0.6651, 0.917, 0.5827], ["O", 0.8325, 0.2588, 0.5619], ["O", 0.9393, 0.4229, 0.2543], ["O", 0.6257, 0.3875, 0.7274], ["Zr", 0.5149, 0.8599, 0.5152], ["O", 0.7307, 0.714, 0.5689], ["O", 0.8976, 0.4381, 0.7081], ["Zr", 0.4618, 0.0869, 0.5808], ["O", 0.0984, 0.0517, 0.4426], ["O", 0.6792, 0.9458, 0.4602], ["O", 0.8704, 0.11, 0.2432], ["Zr", 0.7602, 0.6864, 0.4868], ["O", 0.2222, 0.631, 0.7017], ["O", 0.1795, 0.6746, 0.3137], ["O", 0.8515, 0.5818, 0.2976], ["O", 0.5796, 0.5551, 0.4791], ["O", 0.4769, 0.8005, 0.7193], ["O", 0.4593, 0.3657, 0.4248], ["Zr", 0.0486, 0.5603, 0.667], ["O", 0.5104, 0.7043, 0.5323], ["O", 0.3067, 0.9636, 0.2467], ["Zr", 0.3132, 0.864, 0.3059], ["O", 0.0629, 0.4332, 0.6225], ["Zr", 0.0898, 0.8915, 0.4059], ["Zr", 0.2746, 0.2505, 0.4056], ["O", 0.1969, 0.2565, 0.6128], ["O", 0.9624, 0.184, 0.3342], ["Zr", 0.3651, 0.3917, 0.2909], ["Zr", 0.8506, 0.4303, 0.5324], ["O", 0.8206, 0.5847, 0.5268], ["Zr", 0.4954, 0.37, 0.5057], ["O", 0.1742, 0.8719, 0.4707], ["O", 0.4487, 0.6647, 0.3941], ["Zr", 0.8297, 0.9288, 0.4217], ["Zr", 0.0359, 0.2672, 0.6086], ["O", 0.9154, 0.8615, 0.631], ["Zr", 0.5408, 0.8577, 0.3787], ["O", 0.6396, 0.7266, 0.6663], ["O", 0.7913, 0.7899, 0.2866], ["Zr", 0.2222, 0.0592, 0.2778], ["O", 0.8774, 0.4012, 0.3712], ["Zr", 0.998, 0.2846, 0.2664], ["O", 0.3286, 0.4297, 0.3664], ["Zr", 0.9689, 0.005, 0.8118], ["O", 0.7535, 0.8539, 0.8187], ["O", 0.6763, 0.1741, 0.4341], ["O", 0.4576, 0.8954, 0.4412], ["O", 0.299, 0.2373, 0.7106], ["O", 0.6684, 0.3634, 0.4896], ["Zr", 0.4791, 0.0815, 0.417], ["O", 0.6297, 0.2362, 0.6122], ["O", 0.137, 0.2923, 0.4282], ["Zr", 0.883, 0.9936, 0.2964], ["O", 0.5596, 0.2437, 0.3727], ["O", 0.9446, 0.9243, 0.3592], ["O", 0.9689, 0.1687, 0.786], ["O", 0.4118, 0.2234, 0.561], ["H", 0.8699, 0.4155, 0.2337], ["H", 0.7368, 0.7366, 0.259], ["H", 0.4314, 0.2371, 0.2207], ["H", 0.1321, 0.2004, 0.2395], ["H", 0.7442, 0.7801, 0.8362], ["H", 0.8732, 0.9685, 0.903], ["H", 0.1463, 0.9102, 0.799], ["H", 0.2625, 0.0135, 0.8285]]}, "structure_after_r2scan": {"lattice_angstrom": [[12.271, 0.0, 0.0], [-6.135, 10.627, 0.0], [0.0, 0.0, 25.288]], "sites_fractional": [["Mo", 0.1599, 0.6754, 0.0616], ["Te", 0.8351, 0.3522, 0.993], ["Te", 0.8334, 0.3495, 0.1273], ["Mo", 0.335, 0.0235, 0.0617], ["Te", 0.0019, 0.686, 0.9893], ["Te", 0.0023, 0.6838, 0.1352], ["Mo", 0.163, 0.178, 0.0612], ["Te", 0.8326, 0.8469, 0.9965], ["Te", 0.8339, 0.8509, 0.1307], ["Mo", 0.3351, 0.5273, 0.061], ["Te", 0.0031, 0.1858, 0.9888], ["Te", 0.0035, 0.1868, 0.1323], ["Mo", 0.5119, 0.8509, 0.0611], ["Te", 0.1687, 0.5187, 0.988], ["Te", 0.1687, 0.5177, 0.1345], ["Mo", 0.5115, 0.351, 0.0611], ["Te", 0.168, 0.0164, 0.9892], ["Te", 0.1712, 0.0198, 0.1344], ["Mo", 0.6579, 0.673, 0.0631], ["Te", 0.3368, 0.3523, 0.9931], ["Te", 0.338, 0.3548, 0.1283], ["Mo", 0.8351, 0.0259, 0.0617], ["Te", 0.5034, 0.6839, 0.9888], ["Te", 0.5002, 0.6842, 0.135], ["Mo", 0.6602, 0.1739, 0.0603], ["Te", 0.3355, 0.8496, 0.9935], ["Te", 0.3363, 0.8488, 0.1292], ["Mo", 0.8349, 0.5269, 0.0617], ["Te", 0.5006, 0.1823, 0.9884], ["Te", 0.5034, 0.1825, 0.1328], ["Mo", 0.0103, 0.8512, 0.063], ["Te", 0.6689, 0.5183, 0.9889], ["Te", 0.6678, 0.5153, 0.1354], ["Mo", 0.011, 0.3533, 0.0608], ["Te", 0.6702, 0.0166, 0.9877], ["Te", 0.6686, 0.0173, 0.1343], ["O", 0.8583, 0.0817, 0.638], ["Zr", 0.1888, 0.7662, 0.5377], ["O", 0.7644, 0.6922, 0.7405], ["O", 0.1132, 0.3403, 0.531], ["Zr", 0.7124, 0.3554, 0.4096], ["O", 0.9084, 0.1237, 0.4411], ["Zr", 0.1493, 0.5037, 0.4921], ["O", 0.2582, 0.4399, 0.7581], ["O", 0.9161, 0.105, 0.5438], ["O", 0.6117, 0.0604, 0.538], ["O", 0.2805, 0.6777, 0.505], ["O", 0.1646, 0.2876, 0.2468], ["O", 0.0291, 0.7773, 0.569], ["Zr", 0.9983, 0.316, 0.3942], ["Zr", 0.9859, 0.5499, 0.3228], ["Zr", 0.7325, 0.3653, 0.6733], ["O", 0.0436, 0.2413, 0.6908], ["O", 0.3682, 0.1226, 0.6473], ["Zr", 0.3103, 0.0669, 0.7235], ["O", 0.4662, 0.9775, 0.3501], ["O", 0.4706, 0.4463, 0.5725], ["O", 0.0089, 0.7076, 0.3678], ["Zr", 0.8605, 0.1163, 0.7207], ["O", 0.3361, 0.9115, 0.7013], ["O", 0.2029, 0.9312, 0.3367], ["O", 0.8732, 0.9499, 0.7297], ["O", 0.9558, 0.0049, 0.8908], ["O", 0.2649, 0.2029, 0.329], ["O", 0.0867, 0.4204, 0.3251], ["Zr", 0.1087, 0.9404, 0.6103], ["Zr", 0.362, 0.2945, 0.6308], ["Zr", 0.07, 0.1689, 0.4957], ["Zr", 0.5341, 0.003, 0.723], ["Zr", 0.3474, 0.7886, 0.6495], ["Zr", 0.7081, 0.1023, 0.6116], ["O", 0.3064, 0.0876, 0.4177], ["O", 0.416, 0.767, 0.3174], ["O", 0.7246, 0.5309, 0.4001], ["O", 0.6843, 0.9858, 0.7516], ["Zr", 0.5355, 0.6293, 0.5995], ["O", 0.7297, 0.9405, 0.3542], ["Zr", 0.6616, 0.8051, 0.7415], ["O", 0.3945, 0.651, 0.6329], ["O", 0.1745, 0.7105, 0.615], ["O", 0.0375, 0.566, 0.5194], ["O", 0.832, 0.8772, 0.5006], ["O", 0.1267, 0.9574, 0.6906], ["O", 0.4429, 0.4773, 0.6716], ["Zr", 0.1634, 0.258, 0.7501], ["O", 0.3295, 0.5233, 0.2757], ["O", 0.436, 0.0899, 0.4964], ["O", 0.9665, 0.6872, 0.6752], ["O", 0.2796, 0.2425, 0.4908], ["Zr", 0.2544, 0.0618, 0.5], ["O", 0.1456, 0.508, 0.4143], ["O", 0.0545, 0.0232, 0.263], ["O", 0.0007, 0.8616, 0.7912], ["Zr", 0.6132, 0.5358, 0.7135], ["O", 0.4802, 0.1129, 0.7545], ["Zr", 0.8548, 0.6547, 0.6053], ["O", 0.5426, 0.5028, 0.3198], ["Zr", 0.8253, 0.9205, 0.5784], ["O", 0.0987, 0.0441, 0.5508], ["O", 0.6985, 0.729, 0.4056], ["O", 0.5259, 0.6225, 0.7603], ["Zr", 0.5315, 0.5461, 0.3962], ["Zr", 0.9429, 0.8184, 0.7179], ["Zr", 0.372, 0.5882, 0.7141], ["O", 0.2383, 0.9496, 0.7998], ["Zr", 0.8332, 0.688, 0.3538], ["O", 0.3715, 0.2382, 0.2434], ["O", 0.258, 0.9607, 0.5674], ["O", 0.905, 0.3379, 0.4678], ["O", 0.731, 0.1751, 0.691], ["Zr", 0.2853, 0.5786, 0.341], ["O", 0.3872, 0.8654, 0.5681], ["O", 0.8745, 0.4871, 0.6093], ["O", 0.6964, 0.5198, 0.6454], ["O", 0.5263, 0.9918, 0.6424], ["O", 0.1506, 0.1198, 0.7978], ["Zr", 0.7742, 0.1388, 0.4877], ["O", 0.9111, 0.7771, 0.4352], ["O", 0.6646, 0.9144, 0.5823], ["O", 0.8328, 0.2547, 0.5637], ["O", 0.9441, 0.4184, 0.2535], ["O", 0.6252, 0.3831, 0.7276], ["Zr", 0.5108, 0.854, 0.515], ["O", 0.7309, 0.7101, 0.5695], ["O", 0.8979, 0.4345, 0.7084], ["Zr", 0.4611, 0.0848, 0.5806], ["O", 0.0943, 0.0473, 0.4441], ["O", 0.6745, 0.9392, 0.4594], ["O", 0.8725, 0.1056, 0.2452], ["Zr", 0.7625, 0.6825, 0.4866], ["O", 0.223, 0.6297, 0.7017], ["O", 0.1795, 0.6702, 0.3128], ["O", 0.8504, 0.5773, 0.2983], ["O", 0.5813, 0.5504, 0.4796], ["O", 0.4762, 0.7973, 0.7197], ["O", 0.4559, 0.3616, 0.4262], ["Zr", 0.0482, 0.5593, 0.6678], ["O", 0.5112, 0.7008, 0.5327], ["O", 0.3095, 0.9628, 0.2464], ["Zr", 0.3128, 0.8599, 0.3047], ["O", 0.0646, 0.4324, 0.6234], ["Zr", 0.0913, 0.8905, 0.4054], ["Zr", 0.2723, 0.2481, 0.406], ["O", 0.1958, 0.2564, 0.6118], ["O", 0.9641, 0.181, 0.3358], ["Zr", 0.3697, 0.3903, 0.2912], ["Zr", 0.8522, 0.4271, 0.533], ["O", 0.8231, 0.5814, 0.5275], ["Zr", 0.4955, 0.3645, 0.506], ["O", 0.1724, 0.8683, 0.4717], ["O", 0.451, 0.6638, 0.3949], ["Zr", 0.8282, 0.9253, 0.4223], ["Zr", 0.0331, 0.2657, 0.6086], ["O", 0.9152, 0.8587, 0.6319], ["Zr", 0.5407, 0.8577, 0.3795], ["O", 0.6375, 0.7226, 0.6668], ["O", 0.7949, 0.7851, 0.2876], ["Zr", 0.2269, 0.0594, 0.2768], ["O", 0.8776, 0.396, 0.3699], ["Zr", 0.0003, 0.2805, 0.2671], ["O", 0.3284, 0.4272, 0.3671], ["Zr", 0.966, 0.0023, 0.8127], ["O", 0.7504, 0.8496, 0.8188], ["O", 0.6704, 0.164, 0.4338], ["O", 0.4535, 0.8925, 0.4418], ["O", 0.2955, 0.2326, 0.7105], ["O", 0.6694, 0.3589, 0.4909], ["Zr", 0.4745, 0.0779, 0.4168], ["O", 0.6277, 0.2324, 0.6124], ["O", 0.1361, 0.2902, 0.4292], ["Zr", 0.8844, 0.988, 0.2968], ["O", 0.5578, 0.2432, 0.3756], ["O", 0.9454, 0.9208, 0.3612], ["O", 0.9663, 0.1656, 0.7858], ["O", 0.408, 0.2192, 0.5616], ["H", 0.8802, 0.4096, 0.2287], ["H", 0.751, 0.7326, 0.2577], ["H", 0.4345, 0.2409, 0.2197], ["H", 0.1351, 0.1988, 0.2393], ["H", 0.7367, 0.7776, 0.8393], ["H", 0.872, 0.9596, 0.9053], ["H", 0.1433, 0.9083, 0.7998], ["H", 0.2645, 0.0071, 0.8293]]}, "definitions": "The barrier for holes is the channel's valence edge less the insulator's, and that for electrons is the insulator's conduction edge less the channel's. By our own rule, the glass's valence edge passes over one filled level for every 20 anions, which in oxides usually puts it 0.2 to 0.7 eV under the highest, and with nitrogen can put it further. Its conduction edge passes over up to as many empty levels that are spread over fewer than ten atoms.", "run_times": ["r²SCAN and HSE06 on the channel in our DFT code, 2 runs (3 to 12 atoms): 17 to 235 s each on 16 vCPUs (AMD EPYC, Intel Xeon).", "melt, quench and vibrations of the glass with PET-MAD, 6 runs (99 atoms): 888 to 1,535 s each on 4 vCPUs (AMD EPYC, Intel Xeon).", "r²SCAN relaxation of the glass in our DFT code, 6 runs (99 atoms): 70 to 394 s each on 16 vCPUs (AMD EPYC, Intel Xeon).", "levels of the glass in our DFT code, once with HSE06 and twice with dielectric-dependent PBE0, 6 runs (99 atoms): 195 to 486 s each on 16 vCPUs (AMD EPYC, Intel Xeon).", "melt and quench of the film with PET-MAD, 16 runs (147 atoms): 2,416 to 3,222 s each on 4 vCPUs (AMD EPYC).", "relaxation of the sheet on the film with PET-MAD and D3, 16 runs (183 atoms): 358 to 767 s each on 4 vCPUs (AMD EPYC).", "r²SCAN+rVV10 relaxation of the stack in our DFT code, 16 runs (183 atoms): 97 to 179 s each on 16 vCPUs (AMD EPYC)."]}